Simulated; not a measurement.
{"property": "binding of a point defect to a dislocation", "host": "GaP", "host_structure": "zinc-blende", "dislocation": "perfect 60° dislocation", "burgers_vector": "1/2⟨110⟩, 3.86 Å long", "line": "⟨110⟩", "glide_plane": "{111}", "core": "Ga core", "form": "glide set, with a 5/7 ring and a single period (rings as seen along the line)", "defect": "P in place of Ga", "series": ["Substitutes for Ga, and its vacancy, at the perfect 60° dislocation (Ga core) in GaP, by defect", "P in place of Ga at the dislocations of GaP, by dislocation"], "definition": "The defect's energy in the perfect crystal less that at its best place found at the core, each over the same cell without it, so that a positive value means attraction. The defect is defined by the atoms added and removed, and may take any shape. The main value has the Fermi level at the middle of each method's own gap, and on each side the charge that HSE06 makes stable there, among those found. The cores' own bands keep their filling.", "cell": "A periodic cell of 576 atoms, 15.4 Å long along the line, has two straight dislocations of opposite sign. Each lies 19 Å from the nearest other, and the cell was strained to cancel its mean stress, except along the line. They were begun undissociated, and the cell is too small for widely split partials. The two cores are chemically unlike, and can carry opposite charges, which shifts each one's electrostatic potential. One dislocation takes the defect.", "method": "Plane-wave PAW DFT in our DFT code, at 0 K, with no vibrations or spin–orbit coupling. Every run has a cutoff of 330 eV (the middle of its fade, and below the program's default for many elements) and Gaussian smearing of 0.01 eV. r²SCAN relaxed the structures, at its own lattice. The values in HSE06 and a dielectric-dependent r²SCAN hybrid (10.7% exact exchange, which is 1/ε∞ in r²SCAN) are single points on those. Each supercell's energy follows our DFT code's search for lower electronic states, magnetic ones included. The reference is a perfect supercell of 576 atoms with the same length along the line. Forces are under 0.02 eV/Å, at the k-point (¼, ¼, ¼). Charged cells have Kumagai and Oba's correction, with r²SCAN's static permittivity (a mean of 11.4), and the two cells are aligned by the potential at the atoms farthest from the cores. A charge counts only where our own test finds its carriers bound to the defect, and not spread through the cell or along a core. A carrier that only a hybrid's own relaxation would trap is missed.", "search": "At the core the learned potential PET-MAD made 56 relaxations, from unlike sites and from random leaps. At each charge of the main search another learned potential relaxed 36 starts. DFT relaxed 27 structures: the lowest of those and some sites picked for their strain or bonding, and at other charges its own lowest and some with a bond opened. The perfect crystal was searched likewise, with 18 in DFT.", "known_errors": "This kind of calculation missed its small check against measurements. In Si, r²SCAN binds neutral O 44% and neutral B 90% more strongly than measured, and neutral Au 53% more weakly, though measurements average over sites. A weaker check of sites, mostly against images of nitride alloys, passed with 9 of 10: in eight cases in GaN, AlN and diamond (four from one experiment) r²SCAN puts the solute on the observed side of the core, as its size alone would, and in GaN it picks the dislocation that gathers more Al, but not the one that gathers more Mg. Binding energies in other hosts, and the charge levels, are unchecked. In 15 repeats, a cell with 1.8 times the atoms changed r²SCAN's binding by 0.025 eV (3%) on average, and by up to 0.08 eV (20%) for a charged dopant in GaAs. In 5, a longer line changed it by 0.016 eV (1%) on average. In 29 random cases, two searches from different seeds, one twice as wide and neither with exchanges of atoms, gave main values within 0.05 eV in 25. For a vacancy and an interstitial in SiC they differed by 0.6 and 0.7 eV (19 and 66%). In 6 cases the energy at some charge differed by over 0.1 eV, so the other charges and the levels are less sure. On 67 bindings in 14 semiconductors, r²SCAN in VASP differed by 0.024 eV (2%) on average, and at most by 0.18 eV (43%), for Cu in InP. That leaves out five in which VASP ended in another spin state, and those in which it gave no value. In 58 tests of r²SCAN, PBEsol and RPBE on small cells, these settings gave forces within 0.5% of those at 600 eV with the default cores.", "charge": {"at_the_core": 0, "in_the_perfect_crystal": 1}, "binding_energy_eV": {"r²SCAN": 3.17, "HSE06": 3.18, "dielectric-dependent r²SCAN hybrid": 3.23}, "agreement": "All find attraction. They span 0.06 eV, or 2% of their mean size.", "by_charge": {"+2": {"r²SCAN at the core": "3 P + 1 Ga at 2.21–2.44 Å, 0.0 μB, but not stable while the clean core is neutral, so the core itself may hold these carriers", "r²SCAN in the perfect crystal": "4 P at 2.25 Å, 0.0 μB"}, "+1": {"r²SCAN at the core": "3 P + 1 Ga at 2.22–2.56 Å, 1.0 μB, and metastable, as freeing carriers to a band gains 1.00 eV", "r²SCAN in the perfect crystal": "4 P at 2.26–2.59 Å, 1.0 μB"}, "0": {"r²SCAN at the core": "2 P + 1 Ga at 2.17–2.52 Å, 0.0 μB", "r²SCAN in the perfect crystal": "3 P at 2.22–2.23 Å, 0.0 μB", "binding_eV": {"r²SCAN": 3.25, "HSE06": 3.28}}, "−1": {"r²SCAN at the core": "2 P + 1 Ga at 2.17–2.52 Å, 1.0 μB, but not stable while the clean core is neutral, so the core itself may hold these carriers", "r²SCAN in the perfect crystal": "3 P at 2.30–2.31 Å, 1.0 μB"}, "−2": {"r²SCAN at the core": "2 P + 1 Ga at 2.18–2.52 Å, 0.0 μB, but not stable while the clean core is neutral, so the core itself may hold these carriers", "r²SCAN in the perfect crystal": "3 P at 2.33–2.39 Å, 0.0 μB, and metastable, as freeing carriers to a band gains 0.18 eV"}}, "charge_levels": {"about": "Transitions between the charges that count, in eV above the perfect crystal's valence edge, so with no shallow, hydrogen-like ones. HSE06 has only the charges that r²SCAN makes stable, or nearly so, in or near its gap, at the core or in the crystal. The core's are given only within the window in which the clean core stays neutral, as judged by the clean array's bands and by opening or forming a bond to trap two carriers, with like trials of one. Here it's narrowed by a deeper trap, which separate runs found by relaxing a guest's charged form without the guest.", "r²SCAN": {"crystal's_gap": 1.85, "in_the_perfect_crystal": {"+2/+1": 0.76, "+1/0": 1.01, "0/−1": 1.64}, "window": [0.22, 1.11], "at_the_core": "none found", "binding_eV_with_the_Fermi_level_at_the_window's_ends": [1.93, 3.25]}, "HSE06": {"crystal's_gap": 2.23, "in_the_perfect_crystal": {"+2/+1": 1.1, "+1/0": 1.22, "0/−1": 2.04}, "window": [0.28, 1.47], "at_the_core": "none found", "binding_eV_with_the_Fermi_level_at_the_window's_ends": [1.52, 3.28]}}, "by_place": {"about": "r²SCAN's binding at each unlike place that it relaxed, with the charge 0 there and in the perfect crystal.", "columns": ["x from the core's middle (Å)", "y", "the clean site's volume (% over the crystal's)", "nearest atoms", "binding (eV)"], "rows": [[-0.2, 1.1, 18.7, "2 P + 1 Ga at 2.17–2.52 Å", 3.25], [2.0, 0.9, 0.0, "3 P + 1 Ga at 2.23–2.68 Å", 1.76], [-1.6, 3.9, -6.7, "3 P at 2.19–2.22 Å", 1.61], [1.6, 4.0, -6.6, "4 P at 2.18–2.27 Å", 1.28], [-9.1, -9.0, 0.2, "4 P at 2.28–2.67 Å", 0.06, "between the dislocations"]]}, "structures_in_r²SCAN": {"about": "Of the main states. Atoms are given in Å from the guest, with z along the line, and at the core y normal to {111}. The crystal's nearest neighbours are 2.36 Å apart. A Löwdin charge depends on its basis, and suits only a comparison of the two places.", "clean_core": {"period_ang": 3.86, "in_7.71_ang_of_line": {"rings_of_3_4_5_or_7_atoms": {"5": 2, "7": 6}, "atoms_without_their_four_usual_neighbours": {"Ga bonded to 1 Ga and 2 P": 2, "Ga bonded to 1 Ga and 3 P": 2}}, "shortest_and_longest_bonds_ang": {"Ga–P": [2.28, 2.56], "Ga–Ga": [2.41, 2.41]}, "least_and_greatest_bond_angle_deg": [93, 143]}, "at_the_core": {"ang_from_the_core's_middle": 1.1, "side": "the extra half-plane's (compressed)", "clean_site's_Voronoi_volume_percent_over_the_crystal's": 18.7, "clean_site's_neighbours": {"Ga": 1, "P": 2}, "electron's_potential_energy_at_the_clean_site_over_the_far_atoms'_eV": -0.22, "nearest_atoms": "2 P + 1 Ga at 2.17–2.52 Å", "ang_off_its_site": 0.76, "host_atoms_that_moved_over_0.3_bonds": 0, "Lowdin_charge_e": 0.08, "moment_added_to_the_cell_muB": 0.0, "atoms": ["P 0.00 0.00 0.00", "P -0.38 2.14 0.02", "P -1.83 -1.09 0.52", "Ga 2.18 -0.18 1.24", "Ga 0.06 -0.12 -2.87", "Ga 1.82 2.90 -0.27", "Ga -3.12 -0.42 -1.45", "Ga 2.40 -0.28 -2.53", "P 3.23 -1.24 -0.59", "Ga -1.43 2.88 -1.94", "Ga -1.20 -3.48 0.82", "Ga -1.45 2.87 1.98", "P 2.76 2.05 1.64", "Ga -3.05 -0.37 2.42", "P -1.89 -1.23 -3.28", "P 2.83 2.02 -2.21"]}, "in_the_perfect_crystal": {"nearest_atoms": "4 P at 2.26–2.59 Å", "ang_off_its_site": 0.07, "host_atoms_that_moved_over_0.3_bonds": 0, "Lowdin_charge_e": 0.29, "moment_added_to_the_cell_muB": 1.0, "guest's_Hirshfeld_moment_muB": 0.18, "charge_correction_eV": 0.06, "atoms": ["P 0.00 0.00 0.00", "P 1.07 -0.75 -1.85", "P -2.13 -0.75 -0.02", "P 0.00 2.26 -0.01", "P 1.23 -0.87 2.11", "Ga -3.26 0.00 1.99", "Ga -1.09 3.08 1.99", "Ga -2.14 -3.18 0.05", "Ga 2.28 3.08 0.05", "Ga 3.37 0.00 -1.82", "Ga 1.13 -3.18 -1.82", "Ga -0.01 0.01 -3.84", "Ga -1.11 3.13 -1.94", "Ga -3.32 0.01 -1.94", "Ga 0.05 -0.04 3.96", "Ga 3.42 -0.04 2.02", "Ga 1.17 -3.21 2.02"]}}, "run_times": ["r²SCAN relaxation of the host alone in the dipole's cell, with a search for lower electronic states, in our DFT code (576 atoms): 45 s on one H100.", "a search of a defect's sites and shapes, with the learned potential PET-MAD, 2 runs (576 atoms): 167 to 375 s each on 16 vCPUs (AMD EPYC 9755, Intel Xeon).", "r²SCAN relaxation of the defect in the dipole's cell, with a search for lower electronic states, in our DFT code, 27 runs (576 atoms): 46 to 157 s each on one H100.", "relaxations with a learned potential, and not DFT, 10 runs (576 atoms): 4 to 14 s each on one shared H100.", "r²SCAN relaxation of the host after the guest has left, in the dipole's cell, with a search for lower electronic states, in our DFT code, 5 runs (576 atoms): 47 to 57 s each on one H100.", "HSE06 single point of the defect in the dipole's cell, with a search for lower electronic states, in our DFT code, 3 runs (576 atoms): 86 to 91 s each on one H100.", "HSE06 single point of the host alone in the dipole's cell, with a search for lower electronic states, in our DFT code (576 atoms): 85 s on one H100.", "r²SCAN relaxation of carriers that the clean core traps, in the dipole's cell, with a search for lower electronic states, in our DFT code, 6 runs (576 atoms): 64 to 160 s each on one H100.", "HSE06 single point of carriers that the clean core traps, in the dipole's cell, with a search for lower electronic states, in our DFT code, 2 runs (576 atoms): 90 to 91 s each on one H100.", "dielectric-dependent r²SCAN hybrid single point of the defect in the dipole's cell, with a search for lower electronic states, in our DFT code (576 atoms): 130 s on one H100.", "dielectric-dependent r²SCAN hybrid single point of the host alone in the dipole's cell, with a search for lower electronic states, in our DFT code (576 atoms): 116 s on one H100.", "r²SCAN relaxation of the host alone in the perfect supercell, with a search for lower electronic states, in our DFT code (576 atoms): 35 s on one H200.", "r²SCAN relaxation of the defect in the perfect supercell, with a search for lower electronic states, in our DFT code, 18 runs (576 atoms): 42 to 140 s each on one H100.", "HSE06 single point of the defect in the perfect supercell, with a search for lower electronic states, in our DFT code, 5 runs (576 atoms): 88 to 107 s each on one H100.", "HSE06 single point of the host alone in the perfect supercell, with a search for lower electronic states, in our DFT code (576 atoms): 79 s on one H200.", "dielectric-dependent r²SCAN hybrid single point of the defect in the perfect supercell, with a search for lower electronic states, in our DFT code (576 atoms): 139 s on one H100.", "dielectric-dependent r²SCAN hybrid single point of the host alone in the perfect supercell, with a search for lower electronic states, in our DFT code (576 atoms): 112 s on one H200."]}